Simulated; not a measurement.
{"formula": "La8NiRuRh2", "space_group": "P2/m", "property": "orbital make-up of the electronic states", "method": {"name": "r²SCAN, with Löwdin's projections of the states", "program": "our DFT code", "known_error": "In our tests on 61 crystals, our DFT code and VASP agreed within 0.05 eV on a centre and 1 point on a share nine times in ten, but another choice of orbitals often changes a share by 10 to 60% of itself, and typically moves a centre by 0.1 eV, or by 0.3 for an early metal's d and 0.7 for a metal's p."}, "notes": ["Our DFT code projects the states on free atoms' orbitals, made orthogonal by Löwdin's method, and our own script averages over energy, so counts and shares are approximate.", "A shell's centre is the mean energy of the middle 80% of its filled states, over all its element's atoms, and its marks are the means around their 10% and 90% points. Its count includes its share of the bonds, so a formally empty shell has one too.", "Energies are from the Fermi level, and states are counted down to −12 eV, or −17 for La 5d. A shell may have gaps between its marks, so its centre is a mean and needn't be a level. Weight in a distant band can pull a mark far out, and the centre too.", "Densities of states are of both spins, and are converged to about 5%, except beside narrow peaks and in dips. Those at the Fermi level are averaged over about 0.1 eV, so beside a steep edge they take in its tail.", "The rest of the states lies in shells that aren't named, such as most elements' outer s, or in no orbital, as between the atoms. Most metals' empty p shells aren't projected on, so their neighbours' counts and shares take in part of that weight.", "The d shell of La is wide enough to take in part of the neighbours' states, so its weight in the filled states and at the Fermi level can be too high.", "The f shell of La is empty in the free atom, so its count is mixed in from other states, and its weight in the filled states and at the Fermi level depends much on the projection."], "structure": {"cell": {"a": 6.778, "b": 8.469, "c": 6.812, "beta": 90.62}, "sites": [["La", "2m", 0.2874, 0, 0.675], ["La", "2n", 0.2813, 0.5, 0.6757], ["La", "4o", 0.2115, 0.2504, 0.1706], ["Ni", "1a", 0, 0, 0], ["Ru", "1b", 0, 0.5, 0], ["Rh", "2l", 0.5, 0.2492, 0.5]], "relaxed_in": "r²SCAN", "starting_structure": "a calculated one from the Alexandria database"}, "values": {"filled_shells": {"La 5d": {"electrons_per_atom": 2.1, "centre_eV": -1.79, "lower_mark_eV": -3.2, "upper_mark_eV": -0.3}, "La 4f": {"electrons_per_atom": 0.2, "centre_eV": -2.0, "lower_mark_eV": -3.1, "upper_mark_eV": -0.2}, "Ni 3d": {"electrons_per_atom": 8.8, "centre_eV": -2.34, "lower_mark_eV": -2.7, "upper_mark_eV": -2.0}, "Ru 4d": {"electrons_per_atom": 7.4, "centre_eV": -2.21, "lower_mark_eV": -3.0, "upper_mark_eV": -1.6}, "Rh 4d": {"electrons_per_atom": 8.3, "centre_eV": -2.95, "lower_mark_eV": -3.4, "upper_mark_eV": -2.3}}, "states_at_the_fermi_level_per_eV_per_atom": 0.89, "mean_states_per_eV_per_atom_in_ranges_from_the_fermi_level": {"−1.5 to 0 eV": 0.67, "−0.3 to 0 eV": 0.76, "0 to 0.3 eV": 1.06, "0 to 1.5 eV": 1.52}, "shares_at_the_fermi_level_percent": {"La 5d": 72, "La 4f": 7, "Rh 4d": 3, "Ni 3d": 2, "Ru 4d": 1, "the rest": 15}, "states_at_the_fermi_level_per_eV_per_atom_of_its_element": {"La 5d": 0.96, "La 4f": 0.09, "Ni 3d": 0.23, "Ru 4d": 0.16, "Rh 4d": 0.14}}, "ground_state": {"method": "r²SCAN", "program": "our DFT code", "energy_above_hull_meV_per_atom": 43, "magnetic_order": "none"}, "notes_on_the_results": {"notes": ["Within 1.5 eV of the Fermi level the density of states, per eV and atom and averaged over about 0.1 eV, is highest (1.93) at +0.85 eV. Within 1.5 eV of the Fermi level it is lowest (0.33) at −0.60 eV."]}, "run_times": {"this_property": ["Our DFT code, r²SCAN single point with density of states (12 atoms, 150 k-points, 800-point k-mesh for the density of states): 90 s on 16 vCPUs (AMD EPYC)."]}}